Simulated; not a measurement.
{"formula": "MgZrAu4", "space_group": "C2/m", "property": "Bader charges", "method": {"name": "r²SCAN, with Bader's analysis of the density", "program": "our DFT code", "known_error": "In our tests on over 100 crystals, our DFT code's and VASP's mean charges of an element differed by 0.01 e in the median, and by about 0.3 e at most, in perchlorates, where our DFT code's match a calculation with all the electrons."}, "notes": ["A Bader charge is not an oxidation state: in a salt it's usually smaller, and in an alloy it also counts how the atoms share the space.", "Our own script averages the atoms' charges, and gives any maximum of the density on a bond between two like atoms of a non-metal or metalloid to those atoms.", "Electrons between the atoms, as in an electride, count as an atom's unless the density has a maximum there.", "The values leave out spin–orbit coupling."], "structure": {"cell": {"a": 9.401, "b": 3.543, "c": 7.048, "beta": 111.5}, "sites": [["Mg", "2a", 0, 0, 0], ["Zr", "2c", 0, 0, 0.5], ["Au", "4i", 0.3359, 0, 0.6687], ["Au", "4i", 0.3369, 0, 0.1666]], "relaxed_in": "r²SCAN", "starting_structure": "a calculated one from the Alexandria database"}, "values": {"mean_charges_e": {"Mg": 1.64, "Zr": 1.86, "Au": -0.88}, "mean_basin_volumes_Å3": {"Mg": 5.7, "Zr": 12.9, "Au": 22.7}}, "ground_state": {"method": "r²SCAN", "program": "our DFT code", "energy_above_hull_meV_per_atom": 30, "magnetic_order": "none"}, "notes_on_the_results": {"notes": ["The remaining notes are on the crystal's structure and ground state.", "The crystal lies 30 meV per atom above another structure of this formula, one built by analogy with a form of MgPdAu₄, in space group Cmmm."]}, "run_times": {"this_property": ["Our DFT code, r²SCAN single point with Bader charges (6 atoms, 945 k-points): 35 s on 4 vCPUs (AMD EPYC)."]}}